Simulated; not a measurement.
{"material": "amorphous SiO₂/largely crystalline HfO₂ with an oxide layer of 75% Te and 25% La", "family": "dipole layers between amorphous silica and largely crystalline hafnia", "design": {"dopant": "Te", "codopant": "La", "share": 25}, "added_cations_1e14_per_cm2": {"La": 1.81, "Te": 5.44}, "method": "Learned potentials made this structure. NEP89 quenched the two films, and PET-MAD relaxed them, and then, with every mass set to 25 u, melted the middle of the stack at 5000 K, held it at 3200 K for 4.5 ps, cooled it to 1400 K in 9 ps and then to 100 K, and relaxed it. r²SCAN at 500 eV (PAW, Γ point, dipole correction) then relaxed it for up to 12 steps, towards 0.12 eV/Å. Atoms tagged 0 stayed where the potentials put them, and those tagged 2 moved as one body. The undoped stacks' and crystalline oxides' values were calculated beforehand in the DFT code, with the same PAW files. A threshold shift is the vacuum step of a blank, which is the same stack with a layer of HfO₂, less this stack's.", "check_against_measurements": "This method missed its check: for six elements, differences between mean shifts were 0.32 V off, where 0.25 was allowed and predicting no change gives 0.44. That supports a large change's direction, and not its size. The other quantities are unchecked. No measured shift was compared for Te.", "limits": "There is no silicon channel, gate metal or fixed charge, and the layer was put at the interface by hand. The potentials have no explicit long-range electrostatics. PET-MAD's energies favour large dipoles more than r²SCAN's do, so it probably exaggerates differences between layers. The slab's free faces can set its gap. The melt's height is fixed by an assumed volume for each oxide, which the added thickness mostly repeats.", "note": "This is one small glass. Its step scatters from glass to glass by 0.6 to 1.2 V, depending on the layer, so only the mean of many is a prediction. A state's shares are as the DFT code divides it among the atoms, and another division would give other shares.", "zero_of_the_shifts": "The blank only adds HfO₂ to HfO₂, which should shift nothing, yet its vacuum step lies 0.26 ± 0.05 V from that of the stack with no layer, for an unknown cause. So the zero of these shifts is unsure by about that much, and those from the blank were mostly more negative than the measured ones.", "threshold_shift_of_all_cells_V": {"mean": -0.716, "standard_error": 0.081, "cells": 128, "mean_from_the_stack_with_no_layer": -0.451}, "r2SCAN": {"vacuum_step_hafnia_less_silica_eV": 0.314, "slab_gap_eV": 2.917, "highest_filled_state_shares": {"O": 0.95, "Si": 0.0, "Hf": 0.05, "La": 0.0, "Te": 0.0}, "lowest_empty_state_shares": {"O": 0.44, "Si": 0.01, "Hf": 0.04, "La": 0.0, "Te": 0.5}, "threshold_shift_V": -1.313, "largest_force_left_eV_per_angstrom": 0.542, "dopants": {"La": {"effective_coordination_number": 5.8, "oxygen_bond_angstrom": 2.441, "share_of_its_oxygens_on_Si": 0.0, "share_of_its_oxygens_on_Hf": 0.82}, "Te": {"effective_coordination_number": 3.04, "oxygen_bond_angstrom": 1.902, "share_of_its_oxygens_on_Si": 0.33, "share_of_its_oxygens_on_Hf": 0.39}}, "Si_O_Si_bridges": 45, "oxygens_on_one_Si": 6, "O_O_bonds": 0}, "structure_from_the_learned_potentials": {"cell_angstrom": [10.5, 10.5, 30.0], "elements": "O O Si Si Si Si O Si O O O Si O O O O O O O O Si Si Si Si O O O O O O O Si O O O O O O Si O Si O O O Si Si Si Si O O Si Si Si O O O Si O O O O O O Si Si Si O O O O O O Hf O O O Hf O Hf O O Hf Hf O Hf O O O O Hf O Hf Hf O O O O O O O O O O O O O O O O Hf O O Hf Hf O Hf O O O O Hf Hf Hf O Hf Hf Hf Hf O O O O O O Hf O O O O Hf Hf O O Hf La O O O O O Te O O Te O O O Te Te O O O O Te O La Te", "tags": "01000011111001110101001001000010001001101101101111101111101100010011000011211122222122212221112211222121211111121222211212121221121122211211212111111111111111111111111", "positions_angstrom": [[1.488, 1.186, 6.912], [3.664, 1.286, 10.045], [5.208, 3.607, 6.256], [2.001, 6.512, 8.477], [0.108, 1.765, 7.606], [2.524, 10.424, 6.686], [0.147, 3.786, 11.059], [7.909, 0.964, 11.783], [3.392, 3.384, 11.523], [3.112, 7.742, 14.003], [9.424, 1.5, 11.591], [10.142, 4.735, 7.906], [2.964, 9.984, 8.204], [7.684, 8.278, 10.497], [3.751, 0.993, 12.668], [6.948, 2.22, 12.146], [0.076, 7.246, 5.112], [8.983, 7.958, 12.707], [6.92, 10.474, 6.124], [6.559, 8.168, 13.687], [5.449, 0.636, 6.458], [6.545, 5.991, 6.397], [4.237, 4.748, 11.49], [3.738, 6.014, 6.121], [5.057, 3.62, 7.872], [6.562, 3.747, 9.927], [7.717, 6.801, 5.641], [5.443, 2.107, 5.779], [2.614, 6.814, 5.288], [1.752, 9.341, 5.754], [2.148, 7.256, 9.902], [5.653, 4.68, 8.935], [9.348, 0.839, 7.097], [1.266, 7.563, 7.48], [5.286, 9.486, 9.791], [9.539, 5.99, 7.085], [3.376, 6.123, 7.706], [2.452, 9.283, 11.633], [9.41, 4.773, 10.653], [9.103, 8.836, 6.227], [2.36, 6.506, 13.294], [0.206, 1.765, 9.233], [10.342, 3.314, 7.126], [2.612, 10.096, 14.596], [6.852, 3.702, 11.522], [9.23, 7.217, 6.041], [3.085, 1.811, 11.458], [8.039, 8.89, 13.64], [4.533, 5.263, 9.978], [9.1, 4.41, 9.112], [0.166, 2.162, 10.803], [4.172, 0.146, 9.083], [1.432, 8.1, 11.086], [8.252, 4.462, 11.735], [9.614, 6.36, 10.699], [10.476, 8.718, 10.68], [9.131, 7.85, 11.104], [7.96, 9.428, 8.321], [1.49, 1.606, 11.53], [7.399, 0.398, 10.376], [6.523, 4.466, 5.83], [3.907, 4.44, 5.693], [3.986, 0.092, 5.938], [6.974, 9.513, 9.656], [1.427, 7.761, 5.864], [8.323, 10.082, 6.895], [5.653, 4.503, 12.259], [3.472, 5.864, 12.318], [5.176, 6.732, 5.93], [1.083, 5.178, 8.516], [6.45, 5.825, 8.048], [5.37, 0.556, 8.077], [7.504, 1.962, 20.8], [7.534, 3.369, 19.353], [7.505, 4.404, 23.066], [3.317, 1.653, 16.465], [9.149, 9.808, 19.572], [9.207, 5.809, 21.188], [7.506, 8.185, 24.445], [0.51, 6.939, 22.863], [4.005, 4.41, 23.075], [5.756, 5.521, 23.349], [4.003, 8.188, 24.45], [2.172, 5.786, 21.193], [5.756, 0.277, 23.357], [0.505, 4.409, 23.075], [9.255, 1.64, 24.837], [9.107, 10.157, 17.413], [2.254, 1.644, 24.845], [4.005, 2.94, 24.469], [5.755, 1.642, 24.835], [0.496, 7.241, 20.696], [7.507, 7.217, 20.772], [5.768, 0.538, 21.278], [2.255, 9.337, 24.881], [2.255, 4.089, 24.888], [8.728, 9.092, 15.054], [9.252, 0.553, 21.241], [9.252, 4.085, 24.887], [0.508, 9.663, 23.065], [3.998, 1.691, 22.882], [7.524, 5.899, 19.132], [2.254, 6.894, 24.828], [4.242, 0.568, 19.222], [7.504, 1.687, 22.88], [0.233, 8.567, 18.909], [3.992, 5.631, 19.404], [5.856, 5.806, 21.19], [7.444, 8.644, 19.313], [7.773, 5.79, 16.908], [2.23, 8.278, 20.722], [3.993, 6.939, 22.864], [0.555, 1.946, 20.743], [0.507, 8.187, 24.45], [5.757, 9.332, 24.876], [2.255, 0.282, 23.362], [7.505, 9.659, 23.058], [2.244, 0.614, 21.167], [7.476, 0.646, 19.291], [4.003, 9.664, 23.065], [5.778, 9.731, 19.686], [0.505, 2.94, 24.469], [4.029, 1.844, 20.727], [9.256, 6.89, 24.817], [2.145, 4.671, 19.375], [9.255, 5.52, 23.349], [2.255, 5.527, 23.354], [3.991, 7.191, 20.71], [4.463, 3.095, 18.701], [5.758, 4.086, 24.887], [0.82, 0.686, 16.179], [9.332, 3.07, 21.02], [5.753, 6.892, 24.815], [0.507, 1.692, 22.882], [7.505, 2.938, 24.465], [2.665, 4.466, 17.315], [9.278, 8.333, 21.029], [9.254, 9.33, 24.875], [5.882, 4.781, 17.403], [9.26, 4.535, 19.557], [9.257, 0.276, 23.358], [5.733, 8.32, 21.154], [7.503, 6.933, 22.861], [5.845, 4.561, 19.545], [9.748, 2.053, 17.324], [8.696, 7.484, 17.356], [6.137, 7.318, 16.336], [0.481, 5.838, 19.223], [2.383, 3.088, 20.613], [1.192, 7.1, 12.344], [3.682, 9.505, 13.135], [4.275, 8.46, 19.092], [9.739, 6.047, 15.59], [2.076, 1.462, 15.069], [1.725, 5.414, 14.303], [0.252, 0.752, 19.164], [0.42, 3.312, 19.046], [5.826, 6.628, 14.669], [10.33, 4.828, 14.358], [5.652, 3.069, 20.968], [7.813, 10.349, 12.942], [8.935, 4.298, 17.463], [7.231, 5.39, 14.879], [9.892, 8.656, 16.594], [0.143, 3.257, 15.33], [2.307, 9.813, 18.961], [4.291, 3.631, 16.888]]}, "structure_after_r2SCAN": {"cell_angstrom": [10.5, 10.5, 30.0], "elements": "O O Si Si Si Si O Si O O O Si O O O O O O O O Si Si Si Si O O O O O O O Si O O O O O O Si O Si O O O Si Si Si Si O O Si Si Si O O O Si O O O O O O Si Si Si O O O O O O Hf O O O Hf O Hf O O Hf Hf O Hf O O O O Hf O Hf Hf O O O O O O O O O O O O O O O O Hf O O Hf Hf O Hf O O O O Hf Hf Hf O Hf Hf Hf Hf O O O O O O Hf O O O O Hf Hf O O Hf La O O O O O Te O O Te O O O Te Te O O O O Te O La Te", "tags": "01000011111001110101001001000010001001101101101111101111101100010011000011211122222122212221112211222121211111121222211212121221121122211211212111111111111111111111111", "positions_angstrom": [[1.488, 1.186, 6.912], [3.683, 1.268, 10.073], [5.208, 3.607, 6.256], [2.001, 6.512, 8.477], [0.108, 1.765, 7.606], [2.524, 10.424, 6.686], [0.143, 3.814, 11.043], [7.906, 0.989, 11.762], [3.381, 3.42, 11.476], [3.052, 7.736, 14.083], [9.412, 1.535, 11.556], [10.142, 4.735, 7.906], [2.964, 9.984, 8.204], [7.709, 8.316, 10.524], [3.692, 1.06, 12.729], [6.944, 2.237, 12.134], [0.076, 7.246, 5.112], [8.97, 8.009, 12.764], [6.92, 10.474, 6.124], [6.529, 8.245, 13.692], [5.449, 0.636, 6.458], [6.545, 5.991, 6.397], [4.235, 4.778, 11.482], [3.738, 6.014, 6.121], [5.057, 3.62, 7.872], [6.57, 3.753, 9.915], [7.717, 6.801, 5.641], [5.443, 2.107, 5.779], [2.614, 6.814, 5.288], [1.752, 9.341, 5.754], [2.129, 7.274, 9.896], [5.653, 4.68, 8.935], [9.348, 0.839, 7.097], [1.266, 7.563, 7.48], [5.294, 9.475, 9.765], [9.539, 5.99, 7.085], [3.376, 6.123, 7.706], [2.479, 9.268, 11.699], [9.409, 4.806, 10.668], [9.103, 8.836, 6.227], [2.385, 6.496, 13.3], [0.198, 1.781, 9.221], [10.342, 3.314, 7.126], [2.167, 10.226, 14.604], [6.847, 3.714, 11.515], [9.23, 7.217, 6.041], [3.082, 1.836, 11.476], [8.006, 8.958, 13.671], [4.548, 5.284, 9.966], [9.099, 4.453, 9.117], [0.164, 2.193, 10.791], [4.172, 0.146, 9.083], [1.456, 8.112, 11.129], [8.238, 4.483, 11.729], [9.598, 6.392, 10.737], [10.493, 8.736, 10.73], [9.146, 7.887, 11.163], [7.96, 9.428, 8.321], [1.486, 1.632, 11.492], [7.389, 0.423, 10.354], [6.523, 4.466, 5.83], [3.907, 4.44, 5.693], [3.986, 0.092, 5.938], [6.977, 9.521, 9.665], [1.427, 7.761, 5.864], [8.323, 10.082, 6.895], [5.647, 4.505, 12.252], [3.518, 5.942, 12.281], [5.176, 6.732, 5.93], [1.083, 5.178, 8.516], [6.45, 5.825, 8.048], [5.37, 0.556, 8.077], [7.036, 2.306, 21.042], [7.03, 3.739, 19.617], [7.029, 4.776, 23.313], [2.322, 1.807, 16.772], [8.679, 10.138, 19.786], [8.706, 6.165, 21.396], [7.03, 8.557, 24.692], [0.034, 7.311, 23.111], [3.529, 4.782, 23.323], [5.28, 5.893, 23.596], [3.528, 8.56, 24.698], [1.708, 6.154, 21.437], [5.28, 0.649, 23.605], [0.03, 4.781, 23.322], [8.779, 2.011, 25.085], [8.651, 10.386, 17.582], [1.778, 2.016, 25.092], [3.529, 3.312, 24.716], [5.28, 2.014, 25.082], [0.015, 7.595, 20.945], [7.036, 7.581, 21.029], [5.299, 0.904, 21.512], [1.78, 9.709, 25.129], [1.779, 4.461, 25.135], [8.591, 9.185, 15.121], [8.792, 0.91, 21.455], [8.776, 4.457, 25.134], [0.032, 10.035, 23.312], [3.522, 2.063, 23.129], [6.972, 6.247, 19.366], [1.778, 7.266, 25.076], [3.792, 0.922, 19.45], [7.028, 2.059, 23.127], [-0.243, 8.87, 19.197], [3.521, 6.004, 19.666], [5.378, 6.168, 21.444], [6.982, 8.96, 19.507], [7.115, 6.09, 17.298], [1.764, 8.632, 20.971], [3.517, 7.311, 23.112], [0.071, 2.277, 20.979], [0.031, 8.559, 24.697], [5.282, 9.704, 25.124], [1.78, 0.654, 23.61], [7.03, 10.031, 23.306], [1.768, 0.961, 21.376], [7.013, 0.991, 19.521], [3.528, 10.036, 23.312], [5.325, 10.085, 19.928], [0.029, 3.312, 24.717], [3.526, 2.179, 20.988], [8.781, 7.262, 25.064], [1.684, 5.01, 19.673], [8.779, 5.892, 23.596], [1.779, 5.899, 23.601], [3.522, 7.56, 20.972], [3.758, 3.472, 19.088], [5.282, 4.458, 25.135], [-0.037, 0.87, 15.847], [8.868, 3.428, 21.238], [5.278, 7.264, 25.063], [0.031, 2.064, 23.13], [7.029, 3.31, 24.713], [2.189, 4.878, 17.552], [8.785, 8.705, 21.28], [8.778, 9.702, 25.122], [5.295, 4.954, 17.65], [8.803, 4.868, 19.783], [8.781, 0.648, 23.605], [5.279, 8.695, 21.404], [7.028, 7.305, 23.108], [5.31, 4.879, 19.87], [9.419, 2.369, 17.491], [8.291, 7.669, 17.356], [5.625, 7.346, 16.245], [0.013, 6.159, 19.496], [1.862, 3.451, 20.942], [1.199, 7.076, 12.355], [3.449, 9.638, 13.388], [3.831, 8.798, 19.335], [10.433, 6.524, 15.896], [1.46, 1.658, 15.133], [1.832, 5.266, 14.192], [-0.224, 1.09, 19.343], [-0.042, 3.643, 19.263], [5.823, 6.66, 14.56], [10.389, 5.176, 14.703], [5.158, 3.418, 21.248], [7.829, 10.394, 12.927], [8.441, 4.663, 17.634], [7.335, 5.706, 15.13], [9.537, 8.912, 16.803], [0.158, 3.555, 15.666], [1.862, 10.128, 19.203], [3.695, 3.868, 17.238]]}, "run_times": ["melt and quench of 2 cells with the learned potential PET-MAD, 64 runs (167 atoms): 2,096 to 5,328 s each on 4 vCPUs (AMD EPYC, Intel Xeon).", "r²SCAN relaxation, 128 runs (167 atoms): 142 to 1,165 s each on 16 vCPUs (AMD EPYC, Intel Xeon).", "HSE06 single point, 4 runs (167 atoms): 651 to 1,505 s each on 16 vCPUs (AMD EPYC, Intel Xeon)."]}